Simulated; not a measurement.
{"formula": "Cs2TlScS4", "space_group": "Fddd", "property": "electric field gradients and quadrupole couplings", "method": {"name": "r²SCAN+rVV10", "program": "dft", "known_error": "In our tests on 74 crystals, 83 quadrupole couplings of various elements lay typically 10% from the measured ones, and within 25% four times in five, though small ones can be far off."}, "notes": ["The gradients are for atoms at rest. Vzz is the tensor's principal value of largest size. A coupling is the size of eQVzz/h, for the isotope's tabulated quadrupole moment Q (Stone, IAEA, INDC(NDS)-0833, 2021).", "Spin–orbit coupling is left out, which can move the gradients at and beside Tl. In our tests it moved some heavy elements' by next to nothing, and Bi's in Bi₂Se₃ by over half.", "We haven't compared a gradient at Tl with measurement, so the known error doesn't cover it.", "The remaining notes are on the crystal's structure and ground state.", "The gap in r²SCAN+rVV10 is typically 20 to 30% too narrow, by our tests."], "structure": {"origin_choice": 2, "cell": {"a": 6.201, "b": 14.109, "c": 24.675}, "sites": [["Cs", "16g", 0.125, 0.125, 0.4462], ["Tl", "8a", 0.125, 0.125, 0.125], ["Sc", "8b", 0.125, 0.125, 0.625], ["S", "32h", 0.1117, 0.2745, 0.9289]], "relaxed_in": "r²SCAN+rVV10", "starting_structure": "a calculated one from the Alexandria database"}, "values": {"sites": {"Cs": {"Vzz_1e21_V_per_m2": 6.17, "asymmetry": 0.18, "isotope": "133Cs", "quadrupole_coupling_size_MHz": 0.511, "highest_NQR_line_MHz": 0.109}, "Tl": {"Vzz_1e21_V_per_m2": -16.0, "asymmetry": 0.32}, "Sc": {"Vzz_1e21_V_per_m2": -1.09, "asymmetry": 0.3, "Vzz_axis": "along b", "isotope": "45Sc", "quadrupole_coupling_size_MHz": 5.81, "highest_NQR_line_MHz": 1.23}, "S": {"Vzz_1e21_V_per_m2": 13.3, "asymmetry": 0.09, "isotope": "33S", "quadrupole_coupling_size_MHz": 22.4, "highest_NQR_line_MHz": 11.2}}}, "ground_state": {"method": "r²SCAN+rVV10", "program": "dft", "energy_above_hull_meV_per_atom": 106, "magnetic_order": "none"}, "run_times": {"this_property": ["r²SCAN+rVV10 single point with electric field gradients (16 atoms, 80 k-points): 21 s on 16 vCPUs (Intel Xeon)."]}}